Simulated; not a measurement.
{"property": "hyperfine couplings of a paramagnetic defect, as ESR and ENDOR would see them", "host": "diamond", "formula": "C", "defect": "Pd on a site of C", "symbol": "Pd_C", "charge": 0, "spin_S": "1", "method": "Every coupling is calculated by DFT, and not measured, in the plane-wave PAW program VASP 6.6.1 (a patched build), with the tensors as in Szász, Hornos, Marsman and Gali (Phys. Rev. B 88, 075202). Each is under its method's name: the screened hybrid HSE06; DD-PBE0, an unscreened hybrid with a share of 1/ε∞ = 0.173 of exact exchange (with ε∞ from r²SCAN in our DFT code); the meta-GGA r²SCAN; or the GGA PBEsol. With less exact exchange a trapped carrier tends to spread further. The cell has 216 sites, on r²SCAN's lattice from our DFT code, with the Γ point alone, a cutoff of 400 eV and the PAW files C and Pd_sv_GW. The starting structure and the spin came from an earlier search over sites, shapes and spins, in r²SCAN and HSE06 in our DFT code. HSE06 relaxed it at that spin, aiming at forces under 0.05 eV/Å. Each method was then made self-consistent at that one structure and spin, from HSE06's orbitals. The contact term includes VASP's perturbative term for the core's polarisation at C and Pd, which VASP finds with a GGA's potential in every method. No quadrupole coupling is given for Pd, as the field gradient there depends too much on the PAW file or on spin–orbit coupling. No zero-field splitting is given, since this method can't give one for spins on heavier atoms or on separate anions. The calculation is scalar-relativistic, with no spin–orbit coupling, and so has no g shift and no orbital term. It has no vibrations either. Nuclear spins, moments and abundances are from EasySpin's table, after Stone (IAEA INDC(NDS)-0658 and 0650).", "lab_check": "For transition-metal guests' own nuclei, the method missed its check against 28 measured couplings: HSE06's median error in a coupling's size was 39%, with 8 within 30%. DD-PBE0's was 39%, r²SCAN's 51% and PBEsol's 48%. Even the 16 d³ and d⁵ ions of V to Fe, which have little orbital moment, were all too small in size in HSE06, by 30 to 57%. The 5 d⁷ and d⁸ ions of Co, Ni and Cu, whose orbital term is left out, were all too large, by 15 to 216%. For nuclei other than transition-metal guests' own, the method passed its check against 73 measured couplings of 45 centres: HSE06's median error in a coupling's size was 7%, with 65 within 30%. DD-PBE0's was 7%, r²SCAN's 10% and PBEsol's 19%. HSE06's median error in 16 measured quadrupole couplings' sizes was 8%, and 58 of 71 centres had the point group of their source's model. Signs weren't checked, and many of the measured values were read from abstracts or from others' tables. Another 8 measured centres have no finished calculation.", "known_error": "In tests in HSE06 on a few centres, the largest coupling of the atom with the most spin changed by up to 7% in a cell twice as large (5 centres, in SiC, AlN, Si₃N₄ and HfO₂), by up to 3% with a higher cutoff and finer grids (9 centres), and by under 1% when relaxed further (10). In the first two of those tests, weaker couplings changed by up to 11% and 6%. All of those were at the Γ point. For five more centres in smaller cells of InGaZnO₄, In₂O₃ and ZnO, three of them at a mean-value point, the higher cutoff and finer grids changed none by over 4%. In narrower gaps the spin reaches further, and the errors are larger: for Se⁺ in Si, in PBEsol, 512 sites on a mesh changed the nearest Si's coupling by about 20%, and a weaker one by over a factor of two. Each PAW file was tested on a few small radicals or free ions, against all-electron X2C in PySCF in the same functional, with the coupling's operator by our own code. Each isotope below has VASP's error in a for the worst test with s-like spin, and for the worst with pure p or d spin, whose a comes from polarisation alone, where there was such a test. Those errors are percentages of the all-electron HSE06 value, and a positive one lies on the side away from zero. With p or d spin, much of r²SCAN's and PBEsol's difference from HSE06 in a is this error in the core's treatment, so b and the atoms' spins compare the functionals more fairly. The field gradients weren't tested in that way. Quadrupole couplings of B, Zn, Ga, Ge and In may be somewhat off. Searching 47 defects again, with three times the random moves, found a state that was over 0.1 eV lower at 5 of their 154 stable charges (3%), all in oxides.", "definitions": "Couplings are for H = S·A·I, with the state's whole spin S, and include the sign of the isotope's magnetic moment. The isotropic part a is the contact term. The axial part b is half of the dipolar principal value of largest size, so an axial tensor has a + 2b along its axis and a − b across it. At g = 2, 28.0 MHz splits a line by 1 mT. Vzz is the electric field gradient's principal value of largest size, and η is |Vxx − Vyy|/|Vzz|. In the methods other than HSE06, b and Vzz are from the principal values whose axes lie nearest to HSE06's. An atom's spin is the net spin, in electrons, of all the space that is nearer to it than to any other atom, so a vacancy's is shared among its neighbours. The parts by angular momentum are those within its PAW sphere, which misses much of a diffuse orbital and can take in some of a neighbour's. Places are in Å from the defect's middle. They and the axes are in the Cartesian frame of the primitive cell below. A small v is a vacancy.", "notes": ["Another state, with Sz = 0, was relaxed too, and in HSE06 lies 0.09 eV above this one. That one has opposed spins, and so is a mixture of spin states, whose own energies usually lie further apart.", "Spin lies in the d shell of Pd. Except in high-spin d⁵ and octahedral d³, the missing orbital term can change its couplings by up to a factor of three, or even their sign."], "structure_in_HSE06": {"in_words": "One Pd lies on a 4-fold site of C, with 7 C at 1.85 to 2.50 Å.", "atoms_as_element_x_y_z_spin": ["Pd 0.00 0.00 0.00 0.50", "C 1.07 -1.07 -1.07 -0.02", "C -1.02 -1.17 1.02 0.33", "C -1.02 1.02 -1.17 0.33", "C 1.17 1.02 1.02 0.33"]}, "spin_on_all_atoms_by_element": {"HSE06": {"C": 1.5, "Pd": 0.5}, "DD-PBE0": {"C": 1.5, "Pd": 0.5}, "r²SCAN": {"C": 1.51, "Pd": 0.49}, "PBEsol": {"C": 1.51, "Pd": 0.49}}, "isotopes": {"¹⁰⁵Pd": {"I": "5/2", "γ/2π_MHz/T": -1.959, "Q_barn": 0.66, "natural_abundance_percent": 22.33, "tests_on_radicals": {"with pure d spin": {"all_electron_a_in_HSE06_MHz": 134, "VASP's_error_percent": {"HSE06": 2, "r²SCAN": 11, "PBEsol": 0}}}}, "¹³C": {"I": "1/2", "γ/2π_MHz/T": 10.708, "natural_abundance_percent": 1.07, "tests_on_radicals": {"with s-like spin": {"all_electron_a_in_HSE06_MHz": 288, "VASP's_error_percent": {"HSE06": 1, "r²SCAN": 9, "PBEsol": 5}}, "with pure p spin": {"all_electron_a_in_HSE06_MHz": 83.2, "VASP's_error_percent": {"HSE06": 5, "r²SCAN": 40, "PBEsol": 19}}, "VASP's_error_in_b_in_HSE06_percent": 3}}}, "about_the_shells": "No symmetry was imposed on the runs. The approximate point group has those of the crystal's operations that keep the nearby atoms within 0.07 Å (0.2 Å in a flexible network, if its bonds match), and the main spins and their couplings within 15%, in HSE06 or on a mesh if one was run. Spins and tensors are averaged over it, since the supercell and its k-point often have less symmetry than the defect. Where they split like nuclei by more than that, the group found is too low. A shell is the nuclei of one element that lie about as far from the defect's middle and whose principal values match within about 5% of the largest, by symmetry or by chance. Its values are their mean, and its place, neighbours and axis are those of one of them. Only the defect's own atoms, those with the most spin and the most strongly coupled are given, and none that lies nearly as close to the defect's image in the next cell. The values are for one frozen structure, whose spin can be gathered on fewer atoms than ESR finds. A real centre that hops or tunnels between like distortions shows their average, and one on another of the host's sites may differ.", "approximate_point_group": "C3v", "shells": [{"nucleus": "¹⁰⁵Pd", "count": 1, "role": "the defect's own and the one with the most spin in HSE06", "place_Å": "0.00 0.00 0.00", "neighbours": "7 C at 1.85 to 2.50 Å", "spin_on_each_atom": {"HSE06": 0.501, "DD-PBE0": 0.5, "r²SCAN": 0.487, "PBEsol": 0.487}, "spin_in_its_sphere_in_HSE06": {"s": -0.003, "p": 0.144, "d": 0.303, "f": 0.003}, "isotropic_a_MHz": {"HSE06": 24.8, "DD-PBE0": 22.6, "r²SCAN": 32.0, "PBEsol": 11.5}, "core's_part_of_a_in_HSE06_MHz": 8.19, "axial_b_MHz": {"HSE06": 30.0, "DD-PBE0": 29.1, "r²SCAN": 28.0, "PBEsol": 26.7}, "principal_values_in_HSE06_MHz": [84.8, -5.11, -5.11], "axis_of_b_in_HSE06": "0.58 -0.58 -0.58"}, {"nucleus": "¹³C", "count": 3, "place_Å": "-1.02 1.02 -1.17", "from_the_nearest_atom_with_the_most_spin_Å": 1.86, "neighbours": "3 C at 1.48 to 1.51 Å and 1 Pd at 1.86 Å", "spin_on_each_atom": {"HSE06": 0.328, "DD-PBE0": 0.319, "r²SCAN": 0.326, "PBEsol": 0.291}, "spin_in_its_sphere_in_HSE06": {"s": 0.013, "p": 0.214}, "isotropic_a_MHz": {"HSE06": 22.6, "DD-PBE0": 19.1, "r²SCAN": 31.0, "PBEsol": 10.9}, "core's_part_of_a_in_HSE06_MHz": -24.7, "axial_b_MHz": {"HSE06": 20.1, "DD-PBE0": 19.6, "r²SCAN": 20.7, "PBEsol": 17.7}, "principal_values_in_HSE06_MHz": [62.7, 3.39, 1.72], "axis_of_b_in_HSE06": "0.56 -0.56 0.60"}, {"nucleus": "¹³C", "count": 6, "place_Å": "-2.66 0.84 -2.77", "from_the_nearest_atom_with_the_most_spin_Å": 3.93, "neighbours": "4 C at 1.52 to 1.55 Å", "spin_on_each_atom": {"HSE06": 0.031, "DD-PBE0": 0.03, "r²SCAN": 0.032, "PBEsol": 0.031}, "spin_in_its_sphere_in_HSE06": {"s": 0.005, "p": 0.018}, "isotropic_a_MHz": {"HSE06": 18.0, "DD-PBE0": 17.9, "r²SCAN": 20.0, "PBEsol": 17.8}, "core's_part_of_a_in_HSE06_MHz": -1.58, "axial_b_MHz": {"HSE06": 1.91, "DD-PBE0": 1.91, "r²SCAN": 2.0, "PBEsol": 1.87}, "principal_values_in_HSE06_MHz": [21.9, 16.1, 16.1], "axis_of_b_in_HSE06": "0.62 -0.49 0.62"}, {"nucleus": "¹³C", "count": 3, "place_Å": "-2.65 2.65 -0.95", "from_the_nearest_atom_with_the_most_spin_Å": 3.87, "neighbours": "4 C at 1.52 to 1.55 Å", "spin_on_each_atom": {"HSE06": 0.019, "DD-PBE0": 0.018, "r²SCAN": 0.019, "PBEsol": 0.018}, "spin_in_its_sphere_in_HSE06": {"s": 0.003, "p": 0.011}, "isotropic_a_MHz": {"HSE06": 10.3, "DD-PBE0": 9.97, "r²SCAN": 11.2, "PBEsol": 9.26}, "core's_part_of_a_in_HSE06_MHz": -0.98, "axial_b_MHz": {"HSE06": 1.23, "DD-PBE0": 1.21, "r²SCAN": 1.26, "PBEsol": 1.14}, "principal_values_in_HSE06_MHz": [12.7, 9.12, 8.97], "axis_of_b_in_HSE06": "0.62 -0.62 0.48"}, {"nucleus": "¹³C", "count": 1, "place_Å": "1.07 -1.07 -1.07", "from_the_nearest_atom_with_the_most_spin_Å": 1.85, "neighbours": "3 C at 1.50 to 1.51 Å and 1 Pd at 1.85 Å", "spin_on_each_atom": {"HSE06": -0.022, "DD-PBE0": -0.014, "r²SCAN": -0.018, "PBEsol": 0.006}, "spin_in_its_sphere_in_HSE06": {"s": -0.003, "p": -0.024}, "isotropic_a_MHz": {"HSE06": -6.41, "DD-PBE0": -5.49, "r²SCAN": -6.31, "PBEsol": -3.31}, "core's_part_of_a_in_HSE06_MHz": 2.47, "axial_b_MHz": {"HSE06": -1.99, "DD-PBE0": -1.61, "r²SCAN": -1.8, "PBEsol": -0.58}, "principal_values_in_HSE06_MHz": [-10.4, -4.42, -4.42], "axis_of_b_in_HSE06": "0.58 -0.58 -0.58"}, {"nucleus": "¹³C", "count": 3, "place_Å": "0.94 2.63 -0.94", "from_the_nearest_atom_with_the_most_spin_Å": 2.95, "neighbours": "4 C at 1.54 to 1.56 Å", "spin_on_each_atom": {"HSE06": 0.018, "DD-PBE0": 0.018, "r²SCAN": 0.02, "PBEsol": 0.018}, "spin_in_its_sphere_in_HSE06": {"s": 0.002, "p": 0.011}, "isotropic_a_MHz": {"HSE06": 7.64, "DD-PBE0": 7.44, "r²SCAN": 8.77, "PBEsol": 6.67}, "core's_part_of_a_in_HSE06_MHz": -1.02, "axial_b_MHz": {"HSE06": -0.57, "DD-PBE0": -0.56, "r²SCAN": -0.58, "PBEsol": -0.53}, "principal_values_in_HSE06_MHz": [8.22, 8.2, 6.5], "axis_of_b_in_HSE06": "0.70 -0.14 -0.70"}, {"nucleus": "¹³C", "count": 3, "place_Å": "-1.76 1.76 -0.08", "from_the_nearest_atom_with_the_most_spin_Å": 2.49, "neighbours": "4 C at 1.51 to 1.56 Å and 1 Pd at 2.49 Å", "spin_on_each_atom": {"HSE06": -0.004, "DD-PBE0": -0.003, "r²SCAN": -0.005, "PBEsol": 0.001}, "spin_in_its_sphere_in_HSE06": {"s": -0.002, "p": -0.009}, "isotropic_a_MHz": {"HSE06": -7.03, "DD-PBE0": -6.31, "r²SCAN": -6.66, "PBEsol": -4.49}, "core's_part_of_a_in_HSE06_MHz": 0.83, "axial_b_MHz": {"HSE06": 0.39, "DD-PBE0": 0.4, "r²SCAN": 0.41, "PBEsol": 0.4}, "principal_values_in_HSE06_MHz": [-7.8, -7.05, -6.25]}, {"nucleus": "¹³C", "count": 6, "place_Å": "-1.78 -0.03 -1.89", "from_the_nearest_atom_with_the_most_spin_Å": 2.59, "neighbours": "4 C at 1.48 to 1.56 Å", "spin_on_each_atom": {"HSE06": 0.009, "DD-PBE0": 0.011, "r²SCAN": 0.007, "PBEsol": 0.017}, "spin_in_its_sphere_in_HSE06": {"s": -0.002, "p": -0.008}, "isotropic_a_MHz": {"HSE06": -5.35, "DD-PBE0": -4.57, "r²SCAN": -5.33, "PBEsol": -2.42}, "core's_part_of_a_in_HSE06_MHz": 0.75, "axial_b_MHz": {"HSE06": 0.65, "DD-PBE0": 0.69, "r²SCAN": 0.66, "PBEsol": 0.78}, "principal_values_in_HSE06_MHz": [-6.55, -5.45, -4.05]}], "agreement_between_methods": {"about": "Each is against HSE06. The overlap is 1 − Σ|s − s′|/Σ(|s| + |s′|) over all atoms, and is 1 where their spins are the same. The counts and the mean are over the shells above that have a principal value of 5 MHz or more in HSE06, and the mean is of the changes' sizes, in the principal value whose axis lies nearest to that of HSE06's largest.", "DD-PBE0": {"overlap_of_the_atoms'_spins": 0.99, "shells_with_the_same_sign_of_a": "8 of 8", "same_strongest_shell": true, "mean_change_in_the_largest_principal_value_percent": 7}, "r²SCAN": {"overlap_of_the_atoms'_spins": 0.98, "shells_with_the_same_sign_of_a": "8 of 8", "same_strongest_shell": true, "mean_change_in_the_largest_principal_value_percent": 8}, "PBEsol": {"overlap_of_the_atoms'_spins": 0.94, "shells_with_the_same_sign_of_a": "8 of 8", "same_strongest_shell": true, "mean_change_in_the_largest_principal_value_percent": 25}}, "host_crystal": {"space_group": "Fd-3m", "primitive_cell_Å": ["0.0000 1.7799 -1.7799", "-1.7799 -1.7799 0.0000", "0.0000 1.7799 1.7799"], "supercell_matrix": [[-3, 0, 3], [-3, 0, -3], [-3, -6, -3]], "nearest_image_Å": 10.7}, "run_times": ["a rough start in PBEsol or PBEsol+U, an HSE06 relaxation, and the couplings in HSE06 and then in the three other methods, in VASP (216 atoms): 4,239 s on 16 vCPUs (AMD EPYC).", "a rough start in PBEsol or PBEsol+U and an HSE06 relaxation of the other state, in VASP (216 atoms): 2,856 s on 16 vCPUs (Intel Xeon)."]}